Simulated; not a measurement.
{"formula": "Ba3V4O13", "space_group": "C2/c", "property": "relaxed structure and ground state", "method": {"name": "LDA", "program": "dft", "in_general": "The crystal is relaxed with density functional theory in a plane-wave PAW code, using LDA, the local density approximation, with spin. DFT starts from a learned potential's guess (PET-MAD or PET-OMat) where that lies near the starting structure, and from the starting structure too where the guess goes far. A few collinear magnetic orders are tried wherever a moment survives, and the relaxation keeps the starting symmetry unless such an order lowers it. All this is at 0 K, for perfectly ordered crystals, without zero-point energy, spin–orbit coupling, a Hubbard U or long-range dispersion forces.", "caveats": ["Its PAW files were made for PBE, and in tests two programs' LDA formation energies typically differed by 0.01 eV per atom, and by 0.02 in oxides."]}, "structure": {"cell": {"a": 15.663, "b": 8.668, "c": 10.007, "beta": 111.9}, "sites": [["Ba", "4e", 0, 0.0997, 0.25], ["Ba", "8f", 0.2033, 0.1706, 0.6913], ["V", "8f", 0.0912, 0.1937, 0.0011], ["V", "8f", 0.1122, 0.4752, 0.3679], ["O", "4e", 0, 0.4229, 0.25], ["O", "8f", 0.0209, 0.1593, 0.5434], ["O", "8f", 0.1142, 0.3965, 0.0032], ["O", "8f", 0.1297, 0.097, 0.8901], ["O", "8f", 0.1454, 0.1334, 0.1709], ["O", "8f", 0.1629, 0.3114, 0.4352], ["O", "8f", 0.169, 0.4503, 0.7752]], "relaxed_in": "LDA", "starting_structure": "a measured one from the Crystallography Open Database", "before_relaxation": {"space_group": "C2/c", "cell": {"a": 16.1, "b": 8.947, "c": 10.173, "beta": 114.39}, "sites": [["Ba", "4e", 0, 0.1186, 0.25], ["Ba", "8f", 0.2056, 0.1639, 0.6982], ["V", "8f", 0.092, 0.1864, 0.0027], ["V", "8f", 0.1147, 0.4885, 0.3688], ["O", "4e", 0, 0.437, 0.25], ["O", "8f", 0.0202, 0.1669, 0.5463], ["O", "8f", 0.1273, 0.3801, 0.0062], ["O", "8f", 0.1277, 0.0811, 0.9004], ["O", "8f", 0.1455, 0.1336, 0.1771], ["O", "8f", 0.1645, 0.3283, 0.4408], ["O", "8f", 0.1674, 0.4442, 0.7731]]}}, "values": {"volume_Å3_per_atom": 15.76, "density_g_per_cm3": 4.34, "formation_energy_eV_per_atom": -2.988, "band_gap_eV": 3.04, "least_direct_gap_eV": 3.09, "magnetic_order": "none"}, "measured": ["Measured at an unlisted temperature: a = 16.100 Å, b = 8.947 Å, c = 10.173 Å and β = 114.39° (Gatehouse et al., Journal of Solid State Chemistry 71, 390, 1987; COD 1529972). The relaxed volume is 5.5% smaller. In the measured cell, the relaxed fractional coordinates put every atom within 0.25 Å of its measured place."], "notes_on_the_results": {"notes": ["Relaxed Ba₃V₄O₁₃: space group C2/c, 40 atoms in the primitive cell, 15.76 Å³ per atom, 4.34 g/cm³", "Neighbours: Ba1 has 11 O at 2.62 to 3.15 Å. Ba2 has 9 O (8 at 2.69 to 2.83 and 1 at 3.37 Å) [1 more O at 3.63 Å]. V1 and V2 have 4 O at 1.64 to 1.79 Å [VO₄ tetrahedron, angles 105 to 114°]. O1 has 2 V at 1.77 Å (150° apart) and 1 Ba at 2.80 Å. O2, O5 and O6 have 1 V at 1.64 to 1.67 Å and 3 Ba at 2.69 to 3.15 Å. O3 has 2 V at 1.74 and 1.79 Å (132° apart) and 1 Ba at 3.37 Å. O4 and O7 have 1 V at 1.64 to 1.67 Å and 2 Ba at 2.62 to 2.72 Å. The shortest V–V distance is 3.23 Å and Ba–V 3.40 Å.", "DFT ends in this structure both from the starting structure and from a learned potential's guess.", "Formation energy: −2.988 eV per atom, from bcc Ba (space group Im-3m), bcc V (space group Im-3m) and O₂ molecules.", "Magnetism: no moments survive from a start with parallel spins.", "Band gap (LDA): 3.04 eV, indirect, from the zone-boundary point k = (0, 0, 0.5) to a point near k = (0.83, 0, −0.25). The least direct gap is 3.09 eV, at a point near k = (0.92, 0.06, −0.42). Here k is in the reciprocal axes of the conventional cell."]}, "run_times": {"this_calculation": ["The learned potential PET-OMat, first guess at the structure, which DFT may not use (40 atoms): 14 s on 4 vCPUs (AMD EPYC).", "LDA single point, 3 runs (40 atoms): from 9 s (16 k-points, spin-polarised) to 18 s (18 k-points, spin-polarised) on 16 vCPUs, summing to 41 s.", "LDA relaxation, 2 runs (40 atoms): 19 s (18 k-points, 8 steps) and 20 s (12 k-points, 7 steps) on 16 vCPUs.", "LDA single point with band energies, 3 runs (40 atoms, 18 k-points): from 7 s (bands at 11 k-points) to 19 s (bands at 55 k-points) on 16 vCPUs (AMD EPYC), summing to 41 s.", "Together these used 33 vCPU-minutes."]}}